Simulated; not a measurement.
{"material": "amorphous SiO₂/largely crystalline HfO₂ with an oxide layer of 75% Yb and 25% Mg", "family": "dipole layers between amorphous silica and largely crystalline hafnia", "design": {"dopant": "Mg", "codopant": "Yb", "share": 75}, "added_cations_1e14_per_cm2": {"Mg": 1.81, "Yb": 5.44}, "method": "Learned potentials made this structure. NEP89 quenched the two films, and PET-MAD relaxed them, and then, with every mass set to 25 u, melted the middle of the stack at 5000 K, held it at 3200 K for 4.5 ps, cooled it to 1400 K in 9 ps and then to 100 K, and relaxed it. r²SCAN in VASP at 420 eV (PAW, Γ point, dipole correction) then relaxed it for up to 12 steps, towards 0.12 eV/Å. Atoms tagged 0 stayed where the potentials put them, and those tagged 2 moved as one body. A threshold shift is the vacuum step of a blank, which is the same stack with a layer of HfO₂, less this stack's. The learned potential is poor for open 4f shells, so it melted Lu in place of Yb, and only the DFT relaxation tells the two apart. There Yb is trivalent, with its 4f electrons held in the core, so their levels are left out of the gap. Our DFT code has no PAW file of Eu, Gd or Yb with 4f in the core, so VASP calculated these cells. The undoped ones are our DFT code's.", "check_against_measurements": "This method missed its check: for six elements, differences between mean shifts were 0.32 V off, where 0.25 was allowed and predicting no change gives 0.44. That supports a large change's direction, and not its size. The other quantities are unchecked. No measured shift was compared for Yb.", "limits": "There is no silicon channel, gate metal or fixed charge, and the layer was put at the interface by hand. The potentials have no explicit long-range electrostatics. PET-MAD's energies favour large dipoles more than r²SCAN's do, so it probably exaggerates differences between layers. The slab's free faces can set its gap. The melt's height is fixed by an assumed volume for each oxide, which the added thickness mostly repeats.", "note": "This is one small glass. Its step scatters from glass to glass by 0.6 to 1.2 V, depending on the layer, so only the mean of many is a prediction. A state's shares are of its weight inside VASP's PAW spheres, and another division would give other shares.", "zero_of_the_shifts": "The blank only adds HfO₂ to HfO₂, which should shift nothing, yet its vacuum step lies 0.26 ± 0.05 V from that of the stack with no layer, for an unknown cause. So the zero of these shifts is unsure by about that much, and those from the blank were mostly more negative than the measured ones.", "threshold_shift_of_all_cells_V": {"mean": -0.277, "standard_error": 0.067, "cells": 126, "mean_from_the_stack_with_no_layer": -0.003}, "r2SCAN": {"vacuum_step_hafnia_less_silica_eV": -1.93, "slab_gap_eV": 3.148, "highest_filled_state_shares": {"O": 0.91, "Si": 0.0, "Hf": 0.0, "Mg": 0.0, "Yb": 0.09}, "lowest_empty_state_shares": {"O": 0.14, "Si": 0.0, "Hf": 0.86, "Mg": 0.0, "Yb": 0.0}, "threshold_shift_V": 0.108, "largest_force_left_eV_per_angstrom": 0.101, "dopants": {"Mg": {"effective_coordination_number": 3.83, "oxygen_bond_angstrom": 1.992, "share_of_its_oxygens_on_Si": 0.75, "share_of_its_oxygens_on_Hf": 0.25}, "Yb": {"effective_coordination_number": 5.55, "oxygen_bond_angstrom": 2.23, "share_of_its_oxygens_on_Si": 0.57, "share_of_its_oxygens_on_Hf": 0.57}}, "Si_O_Si_bridges": 39, "oxygens_on_one_Si": 18, "O_O_bonds": 0}, "structure_from_the_learned_potentials": {"cell_angstrom": [10.5, 10.5, 29.0], "elements": "O O Si O O O O O O Si Si Si Si O O Si O Si O O O Si Si O O Si O O Si O O O O Si O Si Si O O Si O O O O O O O O Si O O O Si O O O O Si Si Si Si O Si Si O O O O O Si O O Hf O O Hf O Hf Hf O O O Hf Hf O O Hf O Hf O Hf O O O Hf O Hf O O O O O Hf O O O O O O O O O O O O O O O O Hf O O Hf Hf O O O Hf O O Hf Hf O O O Hf O O Hf Hf O Hf Hf Hf Mg O Yb O Mg O O O O O O O Yb Yb O O Yb Yb Yb", "tags": "1100100101001000111011101110101010011110011010010110010101100001001110102121212121212111222222121111122122221112111121111112112222112222122121221111111111111111111", "positions_angstrom": [[6.292, 0.287, 13.271], [4.257, 8.517, 9.963], [0.344, 5.976, 6.291], [9.718, 9.804, 5.479], [5.178, 2.398, 10.474], [4.152, 6.838, 7.978], [7.251, 0.693, 5.364], [8.957, 5.252, 11.377], [0.529, 8.757, 7.598], [9.577, 2.346, 14.483], [0.458, 9.596, 8.97], [3.5, 6.407, 6.55], [5.879, 4.493, 14.097], [6.832, 5.11, 6.841], [0.654, 3.058, 8.022], [5.507, 4.121, 6.709], [7.105, 10.108, 9.842], [8.288, 9.291, 10.623], [7.794, 5.745, 9.159], [6.113, 8.684, 7.983], [3.03, 2.009, 8.601], [4.195, 2.896, 9.312], [7.742, 6.131, 10.732], [4.323, 5.068, 6.094], [10.296, 6.063, 13.425], [1.27, 8.948, 16.109], [2.731, 2.787, 12.713], [5.189, 3.599, 8.217], [1.414, 1.973, 8.932], [5.562, 2.706, 5.837], [1.446, 0.718, 17.992], [8.28, 10.356, 7.567], [8.766, 1.018, 14.071], [6.818, 10.139, 8.25], [4.544, 0.043, 5.447], [2.094, 3.417, 11.388], [0.577, 6.073, 14.858], [3.43, 10.484, 11.498], [9.59, 9.215, 9.714], [5.759, 1.071, 6.0], [3.595, 9.379, 7.598], [4.807, 5.755, 14.026], [8.738, 2.937, 15.792], [9.48, 6.137, 7.22], [1.291, 2.318, 10.497], [8.721, 3.647, 7.571], [3.735, 7.748, 5.588], [1.674, 9.17, 9.956], [0.486, 8.895, 5.964], [9.697, 3.461, 13.294], [7.906, 7.749, 11.058], [1.92, 6.02, 6.768], [4.563, 8.34, 8.402], [8.536, 0.21, 17.856], [1.916, 9.595, 5.519], [0.479, 1.979, 15.19], [0.292, 7.362, 5.394], [3.007, 9.043, 10.945], [7.829, 10.395, 13.366], [8.717, 0.44, 6.095], [3.476, 9.358, 5.969], [0.119, 4.393, 5.812], [10.071, 3.192, 6.806], [10.093, 4.811, 12.425], [9.642, 1.796, 6.094], [0.574, 0.648, 8.594], [2.801, 7.978, 12.141], [1.012, 4.579, 11.684], [3.327, 4.0, 10.353], [8.234, 5.179, 7.708], [8.562, 10.136, 11.946], [5.866, 0.78, 7.597], [6.611, 5.875, 22.11], [7.972, 5.152, 17.804], [4.862, 6.988, 21.819], [6.607, 1.167, 18.017], [6.61, 4.502, 23.582], [4.702, 4.279, 19.552], [1.364, 3.211, 23.21], [6.524, 0.071, 19.747], [3.113, 4.502, 23.581], [6.592, 5.423, 19.901], [8.363, 8.461, 23.206], [3.184, 1.756, 18.098], [1.365, 9.716, 21.623], [10.357, 9.721, 16.191], [8.57, 4.232, 19.472], [2.942, 8.447, 19.759], [3.111, 5.875, 22.107], [3.112, 9.752, 23.582], [10.112, 0.628, 22.106], [10.112, 4.504, 23.583], [3.112, 2.061, 23.636], [6.612, 7.311, 23.635], [1.303, 9.682, 19.441], [1.364, 4.466, 21.626], [8.114, 4.881, 15.833], [10.097, 5.537, 20.017], [2.865, 3.225, 19.448], [9.956, 5.58, 15.893], [5.084, 7.948, 18.519], [8.36, 4.466, 21.627], [8.363, 3.211, 23.209], [7.373, 5.225, 13.94], [10.112, 2.063, 23.634], [3.111, 7.31, 23.632], [4.862, 1.74, 21.819], [10.112, 7.314, 23.634], [4.488, 0.145, 17.698], [1.95, 5.449, 17.743], [7.12, 6.927, 16.019], [8.361, 9.716, 21.622], [5.004, 8.541, 14.287], [10.26, 8.447, 19.531], [2.636, 9.518, 15.419], [3.147, 0.491, 19.977], [8.362, 6.99, 21.818], [3.174, 5.708, 19.995], [1.683, 8.481, 17.629], [4.695, 10.142, 15.414], [7.828, 2.544, 18.774], [4.795, 5.41, 17.922], [6.559, 6.664, 18.0], [6.612, 0.625, 22.109], [3.628, 7.02, 16.275], [10.366, 3.345, 18.687], [10.112, 9.754, 23.575], [1.363, 8.461, 23.206], [4.862, 9.713, 21.625], [1.364, 1.742, 21.819], [8.686, 9.549, 19.565], [1.306, 4.587, 19.395], [4.863, 4.464, 21.624], [6.613, 2.061, 23.635], [6.613, 9.752, 23.581], [4.863, 8.459, 23.208], [6.562, 0.036, 16.258], [8.362, 1.742, 21.818], [3.112, 0.625, 22.11], [3.133, 7.044, 18.184], [1.362, 6.991, 21.817], [4.596, 9.593, 19.551], [10.111, 5.876, 22.11], [4.863, 3.21, 23.208], [5.221, 4.29, 11.317], [7.932, 8.951, 14.17], [3.686, 4.86, 16.058], [2.959, 2.832, 16.461], [2.356, 2.182, 14.619], [4.026, 1.16, 14.49], [1.009, 7.639, 15.109], [2.009, 5.342, 14.709], [7.79, 8.193, 18.318], [5.163, 2.564, 18.54], [10.141, 0.466, 20.005], [5.94, 4.09, 15.672], [3.153, 7.434, 14.113], [4.667, 1.355, 12.4], [5.57, 3.4, 12.998], [6.336, 5.837, 11.443], [6.596, 7.29, 13.718], [10.126, 1.627, 17.375], [8.272, 9.1, 16.304]]}, "structure_after_r2SCAN": {"cell_angstrom": [10.5, 10.5, 29.0], "elements": "O O Si O O O O O O Si Si Si Si O O Si O Si O O O Si Si O O Si O O Si O O O O Si O Si Si O O Si O O O O O O O O Si O O O Si O O O O Si Si Si Si O Si Si O O O O O Si O O Hf O O Hf O Hf Hf O O O Hf Hf O O Hf O Hf O Hf O O O Hf O Hf O O O O O Hf O O O O O O O O O O O O O O O O Hf O O Hf Hf O O O Hf O O Hf Hf O O O Hf O O Hf Hf O Hf Hf Hf Mg O Yb O Mg O O O O O O O Yb Yb O O Yb Yb Yb", "tags": "1100100101001000111011101110101010011110011010010110010101100001001110102121212121212111222222121111122122221112111121111112112222112222122121221111111111111111111", "positions_angstrom": [[6.485, 0.516, 12.963], [4.271, 8.551, 9.96], [0.344, 5.976, 6.291], [9.718, 9.804, 5.479], [5.172, 2.432, 10.461], [4.152, 6.838, 7.978], [7.251, 0.693, 5.364], [8.974, 5.357, 11.342], [0.529, 8.757, 7.598], [9.652, 2.518, 14.445], [0.458, 9.596, 8.97], [3.5, 6.407, 6.55], [5.913, 4.704, 14.009], [6.832, 5.11, 6.841], [0.654, 3.058, 8.022], [5.507, 4.121, 6.709], [7.132, 10.127, 9.842], [8.333, 9.326, 10.604], [7.796, 5.802, 9.139], [6.113, 8.684, 7.983], [3.024, 1.993, 8.592], [4.184, 2.894, 9.289], [7.733, 6.2, 10.709], [4.323, 5.068, 6.094], [10.394, 6.23, 13.315], [1.264, 9.128, 16.041], [2.749, 2.875, 12.677], [5.189, 3.599, 8.217], [1.41, 1.973, 8.931], [5.562, 2.706, 5.837], [1.503, 0.964, 17.911], [8.28, 10.356, 7.567], [8.892, 1.174, 13.988], [6.818, 10.139, 8.25], [4.544, 0.043, 5.447], [2.094, 3.468, 11.341], [0.628, 6.247, 14.77], [3.486, 10.572, 11.456], [9.588, 9.123, 9.652], [5.759, 1.071, 6.0], [3.595, 9.379, 7.598], [4.848, 5.975, 13.983], [8.768, 3.112, 15.726], [9.48, 6.137, 7.22], [1.287, 2.339, 10.494], [8.721, 3.647, 7.571], [3.735, 7.748, 5.588], [1.683, 9.223, 9.961], [0.486, 8.895, 5.964], [9.754, 3.635, 13.266], [7.869, 7.82, 11.112], [1.92, 6.02, 6.768], [4.563, 8.34, 8.402], [8.551, 0.424, 17.76], [1.916, 9.595, 5.519], [0.542, 2.172, 15.188], [0.292, 7.362, 5.394], [3.032, 9.134, 10.915], [7.975, 10.57, 13.223], [8.717, 0.44, 6.095], [3.476, 9.358, 5.969], [0.119, 4.393, 5.812], [10.071, 3.192, 6.806], [10.146, 4.953, 12.356], [9.642, 1.796, 6.094], [0.574, 0.648, 8.594], [2.814, 8.079, 12.113], [1.037, 4.661, 11.592], [3.315, 4.022, 10.287], [8.234, 5.179, 7.708], [8.781, 10.204, 11.864], [5.866, 0.78, 7.597], [6.672, 6.09, 21.989], [8.035, 5.394, 17.698], [4.923, 7.203, 21.698], [6.666, 1.408, 17.906], [6.671, 4.717, 23.461], [4.761, 4.506, 19.445], [1.425, 3.426, 23.089], [6.579, 0.332, 19.655], [3.174, 4.717, 23.46], [6.654, 5.639, 19.799], [8.424, 8.676, 23.085], [3.231, 1.989, 18.029], [1.426, 9.932, 21.502], [10.353, 9.888, 16.147], [8.642, 4.474, 19.348], [3.003, 8.703, 19.658], [3.172, 6.09, 21.986], [3.173, 9.967, 23.461], [10.173, 0.843, 21.985], [10.173, 4.72, 23.462], [3.174, 2.276, 23.516], [6.674, 7.526, 23.514], [1.357, 9.911, 19.328], [1.425, 4.681, 21.505], [8.141, 5.048, 15.739], [10.157, 5.772, 19.914], [2.92, 3.477, 19.335], [9.99, 5.721, 15.772], [5.148, 8.168, 18.464], [8.422, 4.681, 21.506], [8.424, 3.426, 23.088], [7.41, 5.437, 13.865], [10.173, 2.278, 23.513], [3.172, 7.526, 23.511], [4.923, 1.955, 21.698], [10.173, 7.529, 23.513], [4.507, 0.362, 17.629], [2.03, 5.69, 17.65], [7.164, 7.157, 15.934], [8.422, 9.931, 21.501], [5.043, 8.78, 14.222], [10.31, 8.699, 19.43], [2.616, 9.731, 15.357], [3.212, 0.729, 19.887], [8.423, 7.206, 21.697], [3.239, 5.946, 19.899], [1.724, 8.686, 17.558], [4.653, 10.267, 15.459], [7.926, 2.789, 18.596], [4.861, 5.631, 17.835], [6.612, 6.884, 17.888], [6.673, 0.84, 21.988], [3.726, 7.284, 16.227], [10.436, 3.602, 18.598], [10.172, 9.969, 23.454], [1.424, 8.676, 23.085], [4.923, 9.928, 21.504], [1.425, 1.958, 21.698], [8.73, 9.778, 19.452], [1.368, 4.832, 19.285], [4.924, 4.679, 21.503], [6.674, 2.276, 23.514], [6.674, 9.967, 23.46], [4.924, 8.674, 23.087], [6.561, 0.218, 16.196], [8.423, 1.957, 21.697], [3.173, 0.84, 21.989], [3.198, 7.287, 18.111], [1.423, 7.206, 21.696], [4.659, 9.826, 19.45], [10.172, 6.092, 21.989], [4.924, 3.425, 23.087], [5.208, 4.35, 11.231], [7.97, 9.158, 14.092], [3.752, 5.085, 15.984], [3.053, 3.048, 16.386], [2.425, 2.31, 14.588], [4.124, 1.283, 14.481], [1.034, 7.814, 15.053], [2.085, 5.558, 14.659], [7.821, 8.408, 18.256], [5.222, 2.775, 18.483], [10.187, 0.705, 19.885], [5.994, 4.304, 15.597], [3.198, 7.626, 14.067], [4.716, 1.45, 12.378], [5.547, 3.571, 12.967], [6.319, 5.882, 11.38], [6.624, 7.52, 13.634], [10.141, 1.861, 17.353], [8.267, 9.311, 16.216]]}, "run_times": ["melt and quench of 2 cells with the learned potential PET-MAD, 64 runs (163 atoms): 2,110 to 5,695 s each on 4 vCPUs (AMD EPYC, Intel Xeon).", "r²SCAN relaxation in VASP, 128 runs (163 atoms): 940 to 15,876 s each on 16 vCPUs (AMD EPYC, Intel Xeon).", "HSE06 single point in VASP, 4 runs (163 atoms): 1,570 to 2,206 s each on 16 vCPUs (AMD EPYC)."]}